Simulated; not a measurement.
{"formula": "RbSbS3", "space_group": "P2_1", "property": "band gap", "method": {"name": "HSE06, without phonons or spin–orbit coupling, but for the values that name the coupling", "program": "dft", "known_error": "In our tests on 150 semiconductors to which it gave 1 to 4 eV, HSE06 missed the measured gap by 0.3 eV on average, and was up to about 1 eV too narrow in ionic ones."}, "notes": ["HSE06's band edges were sought on its k-mesh, at points where the ground state's bands lie at or near their edges, and where its own levels pointed to a narrower gap. So a place that symmetry doesn't fix is usually taken from those bands, and is only rough.", "The change that spin–orbit coupling makes to the gap is from HSE06 made self-consistent with it.", "In our tests on 16 gaps under 4 eV, HSE06 with the coupling was 0.2 eV narrower than measured on average, and it can be 1 eV narrower in an ionic crystal.", "Coordinates of k are in the reciprocal axes of the conventional cell."], "values": {"band_gap_eV": 2.49, "gap_type": "indirect", "valence_top_at": "near k = (0.35, 0, 0.4)", "conduction_bottom_at": "zone-boundary point k = (0.5, 0, 0)", "least_direct_gap_eV": 2.54, "least_direct_gap_at": "zone-boundary point k = (0.5, 0, 0)", "band_gap_with_spin_orbit_eV": 2.44, "least_direct_gap_with_spin_orbit_eV": 2.51}, "structure": {"cell": {"a": 4.766, "b": 7.685, "c": 8.094, "beta": 98.46}, "sites": [["Rb", "2a", 0.0471, 0, 0.1868], ["Sb", "2a", 0.2724, 0.0265, 0.7506], ["S", "2a", 0.1064, 0.362, 0.4384], ["S", "2a", 0.4028, 0.558, 0.4694], ["S", "2a", 0.4917, 0.8069, 0.9207]], "relaxed_in": "r²SCAN+rVV10", "starting_structure": "a calculated one from the Alexandria database"}, "ground_state": {"method": "r²SCAN+rVV10", "program": "dft", "energy_above_hull_meV_per_atom": 40, "band_gap_eV": 1.92, "band_gap_with_spin_orbit_eV": 1.87, "magnetic_order": "none"}, "run_times": {"this_property": ["HSE06 single point with band energies, 2 runs (10 atoms): 18 s (16 k-points, bands at 1 k-point) and 41 s (45 k-points, bands at 9 k-points) on 16 vCPUs (AMD EPYC).", "HSE06+SOC single point with band energies (10 atoms, 16 k-points, bands at 1 k-point): 69 s on 16 vCPUs (AMD EPYC).", "Together these used 34 vCPU-minutes."]}}